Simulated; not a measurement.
{"formula": "Pd2AlSn", "space_group": "P4/mmm", "property": "optical response and colour of a metal", "method": {"name": "r²SCAN", "program": "dft", "known_error": "In our tests on 21 metals, its reflectance near 633 nm missed the measured one by 4 percentage points in the median, but by 19 to 28 in copper, TiN and AuAl₂, and in an earlier test by 38 in VN."}, "notes": ["The spectrum is that of independent particles, without local fields or spin–orbit coupling. The free electrons' damping isn't calculated, but taken as 0.1 eV. The transitions between bands are smeared by 0.1 eV, and their lifetimes, which would smooth peaks and dips, are left out.", "A reflectance is a flat surface's at normal incidence, and the colour is that of its mirror reflection in daylight. They and ε are means over polarisations. The film is free-standing and has that mean ε, and the sunlight is AM1.5G. The sphere is far smaller than the wavelength, and a value for a range is a mean over photon energy.", "The lowest plasmon is taken as the first energy at which ε₁ rises through zero with an ε₂ under 2, or under 5 if that zero is sharp. The strongest peak of energy loss can lie far higher. Over 8 eV ε₁ often grazes zero, so the plasmon can be many eV wide, and another zero could have counted. Its energy hasn't been tested against measurement."], "structure": {"cell": {"a": 3.113, "c": 6.751}, "sites": [["Pd", "2g", 0, 0, 0.212], ["Al", "1c", 0.5, 0.5, 0], ["Sn", "1d", 0.5, 0.5, 0.5]], "relaxed_in": "r²SCAN", "starting_structure": "a calculated one from the Alexandria database"}, "values": {"unscreened_plasma_energy_of_free_electrons_eV": 6.28, "least_unscreened_plasma_energy_over_polarisations_eV": 4.8, "polarisation_of_plasmon_and_onset": "across c", "lowest_plasmon_eV": 16.58, "interband_onset_eV": null, "reflectance_percent": {"450 nm": 56, "550 nm": 66, "633 nm": 68, "650 nm": 68}, "permittivity_at_633_nm": {"ε1": -11, "ε2": 22}, "interband_ε2": {"0.5 eV": 42, "0.75 eV": 32, "1 eV": 34, "1.25 eV": 26, "1.5 eV": 26, "2 eV": 20, "3 eV": 8.7, "5 eV": 7.4}, "plasmonic_quality_−ε1/ε2_at_633_nm": 0.5, "colour_CIELAB": {"L*": 85, "a*": 0, "b*": 9, "C*": 9}, "sunlight_absorbed_by_an_opaque_piece_percent": 33, "daylight_through_a_10_nm_film_percent": 25, "width_of_hyperbolic_range_eV": 0.0, "absorption_of_a_small_sphere_in_water_um2_per_um3": {"400 to 700 nm": 21, "700 to 1350 nm": 3.9}, "mean_interband_ε2_from_800_to_2500_nm": 31}, "ground_state": {"method": "r²SCAN", "program": "dft", "energy_above_hull_meV_per_atom": 112, "magnetic_order": "none"}, "notes_on_the_results": {"notes": ["The free electrons' plasma energy is 6.28 eV (6.9 across c and 4.8 along c). The plasmon is given for light polarised across c, where the crystal conducts best. That polarisation's ε₁ first rises through zero at 3.61 eV, but with an ε₂ of 8.1 that is too damped to count as a plasmon. The lowest zero that is sharp, or has little loss, is the plasmon at 16.58 eV.", "For light polarised across c, the ε₂ of the transitions between bands is already over 1 at 0.3 eV, the lowest energy that is looked at, so no onset is given. A clear window, in which it stays under 1 just above the plasmon, is looked for only where the plasmon lies under 5 eV.", "At 633 nm, depending on the polarisation, it reflects 69% across c and 65% along c, a contrast of 4 points.", "The absorption of a small sphere of it in water has no strong, clear peak between 0.5 and 5 eV, but rises to 60 μm² per μm³ by 5 eV. The sphere's plasmon needs ε₁ near −3.5 and a small ε₂.", "From 4.74 eV to 5.74 eV, ε₁ is negative for one polarisation and positive for another, and that is the widest of several such stretches. But to count as hyperbolic it has to be larger in size than ε₂ in both, and no such range is 0.05 eV wide. Within that stretch it comes nearest at 5.64 eV, where ε is −1.0 + 7.9i across c and 1.2 + 9.8i along c."]}, "run_times": {"this_property": ["r²SCAN single point with independent-particle optics (4 atoms, 968 k-points, 484-point k-mesh for the optics, 58 bands, k·p interpolation between the k-points): 58 s on 4 vCPUs (Intel Xeon)."]}}